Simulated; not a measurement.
{"formula": "K2UO4", "space_group": "I4/mmm", "property": "point defect", "of": {"defect": "K vacancy"}, "method": {"name": "r²SCAN supercell at one k-point, searched from several starting structures in PBEsol, corrected for its size, and set against HSE06's band edges", "program": "VASP 6.6.1, with our DFT code for the band edges and the permittivity, and pydefect 0.10.1 for the correction", "known_error": "This sort of defect wasn't checked systematically, but donors' levels deeper than 0.1 eV were 0.4 eV from measured ones on average, and anion vacancies' 0.6 eV, and localised holes were up to 0.8 eV too deep; formation energies were 0.5 eV off for Schottky and Frenkel pairs, nearly all in halides, and a like calculation of neutral oxygen vacancies was 0.8 eV off."}, "notes": ["Charges from +1 to −1 were calculated, in a supercell of 49 atoms whose images lie 9.5 Å apart. There, at one mean-value k-point, away from Γ, VASP relaxed eight defect structures with PBEsol, and then, with r²SCAN, the best at each charge that the defect held. A relaxation stops, often at its first step in the second functional, once it is predicted to gain under 4 meV more in the first or 8 meV in the second, and that gain is counted. One that runs out of steps may have up to 50 meV left. The size correction (after Kumagai and Oba) uses a static permittivity of 6.1 to 14.8 by axis.", "The remaining notes are on the crystal's structure and ground state.", "Where empty 5f levels set the gap, that in r²SCAN can be far narrower than a hybrid functional's, and we haven't tested it against measurement.", "With spin–orbit coupling a gap in r²SCAN is usually too narrow, so it needn't be nearer the real one than the gap without."], "caution": "Some of these results are doubtful; see the notes after them.", "structure": {"cell": {"a": 4.34, "c": 13.2}, "sites": [["K", "4e", 0, 0, 0.3491], ["U", "2a", 0, 0, 0], ["O", "4c", 0, 0.5, 0], ["O", "4e", 0, 0, 0.146]], "relaxed_in": "r²SCAN", "starting_structure": "a measured one from the Crystallography Open Database"}, "values": {"host_band_gap_eV": 3.92, "stable_charges": [1, 0, -1], "transition_levels": [{"charges": "+1/0", "above_valence_band_eV": null, "below_conduction_band_eV": null}, {"charges": "0/-1", "above_valence_band_eV": 0.7, "below_conduction_band_eV": 3.22, "kind": "hole localised at the defect"}], "formation_energy_with_fermi_level_at_valence_band_top_eV": {"+1": 1.69, "0": 2.02, "-1": 2.72}, "formation_energy_with_fermi_level_in_mid_gap_eV": 0.76, "growth_for_these_energies": {"favours_the_defect": "most", "chemical_potentials_from_elements_at_0_K_eV": {"K": -2.51}, "in_equilibrium_with": ["O₂ gas at 1000 K and 1 bar", "solid K₂U₂O₇ from the Materials Project"]}, "opposite_growth": {"chemical_potentials_from_elements_at_0_K_eV": {"K": -0.78}, "in_equilibrium_with": ["solid K₄UO₅ from the Materials Project", "solid KUO₃ from the Materials Project"], "adds_to_formation_energy_eV": 1.73}, "unpaired_electrons": {"+1": 0, "0": 1, "-1": 0}}, "ground_state": {"method": "r²SCAN", "program": "our DFT code", "energy_above_hull_meV_per_atom": 0, "magnetic_order": "none"}, "notes_on_the_results": {"notes": ["Aligned by the mean electrostatic potential, HSE06's valence-band top lies 0.82 eV below r²SCAN's, and its conduction-band bottom 0.86 eV above r²SCAN's, whose gap is 2.24 eV with the supercell's settings. These values leave out spin–orbit coupling, which narrows the ground state's gap by 0.57 eV. Unless it is said below, a deep level stays put while those edges move, so its depth changes by that edge's shift.", "The level (+1/0) isn't settled, since if the localised hole comes out too deep, it comes out too near the valence band. The crossing (+1/−1) doesn't depend on that, and lies 0.52 eV above the valence-band top. At the level (0/−1) the hole is localised on and around one U (one with 6 O neighbours). Its energy is taken from the orbital that it empties, in the distorted cell with that orbital filled, since r²SCAN would spread it out, and moves with the valence-band top from r²SCAN to HSE06. In our tests holes that spread this far over their neighbours came out 0.2 to 0.3 eV too deep in a cell of the usual size.", "At a charge of −1, its 9 nearest O (at first 2.68 to 3.07 Å away) move about 0.1 Å outwards. At a charge of +1, one O atom nearby moves 1.2 Å towards the site, and then has 1 O at 1.47 Å. At a charge of 0 the defect has the localised hole. 32% of its orbital is on one U, with 42% in all on four O nearby. The U's 6 bonds to O, of 1.90 to 2.19 Å, shorten by between 0.00 and 0.06 Å. Farther out, two K at 3.62 Å move most, by 0.09 Å.", "The following capture's numbers are only for information, and aren't settled, since the carrier is loosely trapped, and in GaN such a one's emission came out 0.8 eV too low. At a charge of 0 the defect can capture an electron from the conduction-band bottom, which frees 3.22 eV. The atoms then move, by 1.3 amu^½ Å in mass-weighted distance, and give 0.59 eV to phonons, so the emission peaks at 2.62 eV. Of that relaxation, 0.34 eV is the correction for the cell's size, mostly for the ions' polarisation beyond it. The motion and its forces are only those within the cell. By the forces that set off that motion, the phonons' mean energy is 83 meV, and so the Huang–Rhys factor is 7.1. That makes the band 0.52 eV wide at half its height in the cold, and 0.54 eV at 300 K. The two states' parabolas cross 2.9 eV up, which is the classical barrier to capture without light. Any error in HSE06's gap passes into these energies.", "Much of the conduction-band bottom lies on U, whose 5f levels r²SCAN misplaces, so the defect's levels are less sure than usual.", "By this method a hole also traps itself in the perfect crystal, by 0.36 eV, so no more than the rest of its depth binds it to the defect.", "These numbers aren't settled, and are only for information. Counted from the valence-band top, the runs put the level (+1/0) at 0.34 eV.", "O₂ is taken as no richer than at 1000 K and 1 bar, and all else is at 0 K. With the Fermi level less than 1.19 eV below the conduction-band bottom its energy is below zero, so it would form until it had pushed the Fermi level back.", "The charge 0 is stable by only 0.18 eV, which is within this method's error, so it may not be stable at all. Only the nearest neighbours are listed, so longer bonds may be left out. HSE06 often makes so wide a gap too narrow, by a few tenths of an eV or, in the widest, by over 2 eV, so levels may lie further from one edge or both than is given, and one just inside the true gap may be missed. The edges' error also passes into the formation energies of charged states, and of those with a shallow or localised carrier."]}, "run_times": {"this_property": ["Our DFT code, r²SCAN single point (7 atoms, 72 k-points): 5 s on 4 vCPUs (AMD EPYC).", "Our DFT code, HSE06 single point (7 atoms, 72 k-points): 16 s on 16 vCPUs (AMD EPYC).", "Our DFT code, r²SCAN single point with band energies (7 atoms, 147 k-points, bands at 4 k-points): 8 s on 4 vCPUs (AMD EPYC).", "Our DFT code, r²SCAN DFPT Γ-point phonons, permittivity and Born charges with their ground state (7 atoms, 147 k-points, 256-point k-mesh for the field's response in a reduced basis, 576-point k-mesh for the sum of the electric susceptibility): 1.9 min on 16 vCPUs (AMD EPYC).", "pydefect, finite-size charge corrections, 18 runs: 2 to 5 s each on 4 vCPUs, summing to 66 s.", "Its runs, timed or not, include those on the perfect crystal, and any on an element, but not those behind its hull of competing phases."]}}